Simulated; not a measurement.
{"formula": "Cs2CuCl4", "space_group": "Pnma", "property": "the elastic constants, and the bulk, shear and Young's moduli", "method": {"name": "small strains, starting from the crystal as relaxed in MS2", "program": "VASP 6.6.1", "run_in": "MS2", "as_run": ["VASP strained the relaxed crystal, in MS2."], "by_quantity": ["elastic constant C₁₁, elastic constant C₁₂, elastic constant C₁₃, elastic constant C₃₃, elastic constant C₄₄, elastic constant C₆₆: MS2; from a calculation that gave no moduli"], "in_general": "The cell is strained slightly along each independent direction, its atoms are relaxed, and the elastic constants are read from the stresses, in the ground state's own method and magnetic order. The moduli are Hill's means for a dense polycrystal at 0 K. They say how a perfect crystal gives at first, and nothing of when it yields or breaks. Our DFT code, VASP or ABINIT gives the forces and stresses, and our own scripts fit the constants to them. Outside our DFT code they also relax the atoms, and they correct VASP's stress for its cutoff."}, "notes": ["VASP strained the relaxed crystal, in MS2."], "structure": {"cell": {"a": 9.861, "b": 7.673, "c": 12.406}, "sites": [["Cs", "4c", 0.01, 0.25, 0.1726], ["Cs", "4c", 0.1321, 0.25, 0.6023], ["Cu", "4c", 0.2311, 0.25, 0.9173], ["Cl", "4c", 0.0077, 0.25, 0.8768], ["Cl", "4c", 0.3467, 0.25, 0.0743], ["Cl", "8d", 0.2106, 0.0149, 0.3589]], "relaxed_in": "MS2", "starting_structure": "a measured one from the Crystallography Open Database"}, "values": {"bulk_modulus_in_GPa": null, "shear_modulus_in_GPa": null, "Young's_modulus_in_GPa": null}, "notes_on_the_results": {"notes": ["Elastic constants in GPa (atoms relaxed under strains of about 1%, x along a and y in the plane of a and b): C₁₁ = 20.4, C₁₂ = 6.5, C₁₃ = 10.3, C₂₂ = 22.1, C₂₃ = 7.9, C₃₃ = 20.9, C₄₄ = −0.4, C₅₅ = 5.4, C₆₆ = 3.3.", "No moduli are given, since the strain ε₄ costs too little to tell whether the crystal is mechanically stable."]}, "run_times": {"this_calculation": ["The learned potential PET-OMat, finite-difference Hessian to precondition DFT's relaxation, 7 runs (28 atoms): 13 to 14 s each on 4 vCPUs (AMD EPYC), summing to 96 s.", "VASP, MS2 relaxation in a fixed cell for the elastic constants, 7 runs (28 atoms, 24 k-points, spin-polarised): from 26 min (2 steps) to 99 min (4 steps) on 32 vCPUs, summing to 7.4 h.", "Together these used 238 vCPU-hours."]}}